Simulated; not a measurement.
{"formula": "K2HgO2", "space_group": "I4/mmm", "property": "infrared spectrum", "method": {"name": "r²SCAN, from the harmonic vibrations at Γ and the Born charges", "program": "dft", "known_error": "In our tests of r²SCAN on 200 measured infrared and Raman lines of 41 crystals, half of the frequencies were within 1.6% and nine in ten within 7%, soft ones worst, but no intensity was compared with a measurement."}, "notes": ["By symmetry, the optical modes are 2A1g + 2Eg, seen in Raman spectra alone; and 2A2u + 2Eu, seen in infrared spectra alone.", "Only a few kinds of bond are examined in naming a mode's motion, so it may also stretch others.", "The lines are at their harmonic, transverse frequencies. Stability away from Γ wasn't calculated. Intensities are areas, averaged over directions and for a mole of the formula as it's written. A relative one has the largest as 100, and is null where symmetry forbids the line. Brackets give the direction of the field that is absorbed. Only the main shares of the kinetic energy are given.", "The values leave out spin–orbit coupling.", "The remaining notes are on the crystal's structure and ground state.", "The gap in r²SCAN is typically 20 to 30% too narrow, by our tests."], "values": {"infrared_active_lines": 4, "strongest_line_cm-1": 617, "its_intensity_km_per_mol": 734, "total_intensity_km_per_mol": 1305, "highest_polar_longitudinal_frequency_cm-1": 696, "lines": [{"frequency_cm-1": 81, "symmetry": "Eg", "relative_intensity": null, "raman_active": true, "kinetic_energy": "K 61%, O 39%"}, {"frequency_cm-1": 100, "symmetry": "Eu (⊥ c)", "relative_intensity": 6, "raman_active": false, "kinetic_energy": "K 67%, Hg 32%"}, {"frequency_cm-1": 146, "symmetry": "A2u (∥ c)", "relative_intensity": 14, "raman_active": false, "kinetic_energy": "K 75%, Hg 22%"}, {"frequency_cm-1": 157, "symmetry": "A1g", "relative_intensity": null, "raman_active": true, "kinetic_energy": "K 100%"}, {"frequency_cm-1": 180, "symmetry": "Eg", "relative_intensity": null, "raman_active": true, "kinetic_energy": "O 61%, K 39%", "motion": "turns HgO₂ groups"}, {"frequency_cm-1": 236, "symmetry": "Eu (⊥ c)", "relative_intensity": 57, "raman_active": false, "kinetic_energy": "O 88%", "motion": "bends HgO₂ groups"}, {"frequency_cm-1": 617, "symmetry": "A2u (∥ c)", "relative_intensity": 100, "raman_active": false, "kinetic_energy": "O 87%", "motion": "stretches Hg–O antisymmetrically"}, {"frequency_cm-1": 621, "symmetry": "A1g", "relative_intensity": null, "raman_active": true, "kinetic_energy": "O 100%", "motion": "stretches Hg–O symmetrically"}]}, "structure": {"cell": {"a": 3.899, "c": 13.957}, "sites": [["K", "4e", 0, 0, 0.3301], ["Hg", "2a", 0, 0, 0], ["O", "4e", 0, 0, 0.141]], "relaxed_in": "r²SCAN", "starting_structure": "a measured one from the Crystallography Open Database"}, "ground_state": {"method": "r²SCAN", "program": "dft", "energy_above_hull_meV_per_atom": 0, "magnetic_order": "none"}, "notes_on_the_results": {"notes": ["The Born charges, as means over directions and each element's atoms, are 1.20 for K, 0.79 for Hg and −1.60 for O. A line's dipole needn't follow from the mean Born charges, since their principal values run from 0.03 to 2.31 for Hg and from −2.45 to −1.17 for O."]}, "run_times": {"this_property": ["r²SCAN DFPT Γ-point phonons, permittivity and Born charges with their ground state (5 atoms, 147 k-points, further k-points of its own for the field's response): 21 s on 4 vCPUs (AMD EPYC)."]}}